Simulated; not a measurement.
{"formula": "Li8P2S", "space_group": "Immm", "property": "electric field gradients and quadrupole couplings", "method": {"name": "r²SCAN", "program": "dft", "known_error": "In our tests on 74 crystals, 83 quadrupole couplings of various elements lay typically 10% from the measured ones, and within 25% four times in five, though small ones can be far off."}, "notes": ["The gradients are for atoms at rest. Vzz is the tensor's principal value of largest size. A coupling is the size of eQVzz/h, for the isotope's tabulated quadrupole moment Q (Stone, IAEA, INDC(NDS)-0833, 2021). A site's number counts its element's sites in the structure's order.", "The remaining notes are on the crystal's structure and ground state.", "The gap in r²SCAN is typically 20 to 30% too narrow, by our tests."], "values": {"sites": {"Li1": {"Vzz_1e21_V_per_m2": -0.148, "asymmetry": 0.15, "Vzz_axis": "along c", "isotope": "7Li", "quadrupole_coupling_size_MHz": 0.143, "highest_NQR_line_MHz": 0.072}, "Li2": {"Vzz_1e21_V_per_m2": 0.107, "asymmetry": 0.1, "Vzz_axis": "along c", "isotope": "7Li", "quadrupole_coupling_size_MHz": 0.103, "highest_NQR_line_MHz": 0.052}, "Li3": {"Vzz_1e21_V_per_m2": -0.071, "asymmetry": 0.64, "Vzz_axis": "along a", "isotope": "7Li", "quadrupole_coupling_size_MHz": 0.069, "highest_NQR_line_MHz": 0.037}, "P": {"Vzz_1e21_V_per_m2": -1.44, "asymmetry": 0.36}, "S": {"Vzz_1e21_V_per_m2": 2.29, "asymmetry": 0.75, "isotope": "33S", "quadrupole_coupling_size_MHz": 3.83, "highest_NQR_line_MHz": 2.09}}}, "structure": {"cell": {"a": 4.19, "b": 5.758, "c": 12.715}, "sites": [["Li", "4g", 0, 0.272, 0], ["Li", "4i", 0, 0, 0.1931], ["Li", "8l", 0, 0.239, 0.3505], ["P", "4j", 0.5, 0, 0.3247], ["S", "2b", 0, 0.5, 0.5]], "relaxed_in": "r²SCAN", "starting_structure": "a calculated one from the Alexandria database"}, "ground_state": {"method": "r²SCAN", "program": "dft", "energy_above_hull_meV_per_atom": 47, "magnetic_order": "none"}, "run_times": {"this_property": ["r²SCAN single point with electric field gradients (11 atoms, 243 k-points): 6 s on 4 vCPUs (Intel Xeon)."]}}